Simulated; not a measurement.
{"formula": "Ba3Au4In4", "space_group": "Immm", "property": "surface energy and work function", "of": {"face": "(0 1 1)", "termination": "Ba, with In at 0.09 Å and Au at 0.60 Å beneath it as cut"}, "method": {"name": "r²SCAN on a slab", "program": "dft", "known_error": "In our r²SCAN tests, work functions were 0.2 eV too low on average and up to 0.7 (37 faces of 16 crystals), and five elements' mean surface energies within 21% of measurement; compounds' are untested."}, "notes": ["The surface stress is rough: in our test on one face of a metal, it went from 0.8 to 1.9 N/m with the mesh and the thickness.", "The cut breaks 9.6 Ba–Au (3.42 Å), 9.6 Ba–In (3.53 Å), 4.8 Au–In (2.99 Å), 4.8 In–In (3.45 Å), 2.4 Au–Au (3.28 Å) and 2.4 Ba–Ba (3.80 Å) bonds per nm², for the two new faces together.", "The slab is bare and stoichiometric. A learned potential (PET-OMat) chose its cut and starting positions, from which r²SCAN relaxed it. A reconstruction may have been missed, and no other thickness was tried.", "The values leave out spin–orbit coupling."], "structure": {"cell": {"a": 4.656, "b": 8.087, "c": 16.004}, "sites": [["Ba", "2a", 0, 0, 0], ["Ba", "4j", 0.5, 0, 0.3812], ["Au", "4h", 0, 0.2025, 0.5], ["Au", "4i", 0, 0, 0.2206], ["In", "8l", 0, 0.3076, 0.324]], "relaxed_in": "r²SCAN", "starting_structure": "a calculated one from the Alexandria database", "slab": {"atoms": 22, "thickness_A": 14.4, "surface_cell": {"a": 4.66, "b": 9.26, "gamma": 75.4}}}, "values": {"surface_energy_J_per_m2": 0.6, "work_function_eV": 2.53, "tensile_surface_stress_averaged_over_directions_N_per_m": 0.8, "outer_atoms_move_out_from_slab_middle_A": {"Ba": 0.01}}, "ground_state": {"method": "r²SCAN", "program": "dft", "energy_above_hull_meV_per_atom": 13, "magnetic_order": "none"}, "run_times": {"this_property": ["The learned potential PET-OMat, first guess at the structure, which DFT may not use (11 atoms): 10 s on 4 vCPUs (AMD EPYC).", "The learned potential PET-OMat, screening and relaxations of candidate slabs, 4 runs (at most 112 atoms): from 42 s (1 face) to 4.7 min (13 faces) on 16 vCPUs (AMD EPYC), summing to 7.0 min.", "r²SCAN relaxation in a fixed cell, 3 runs (cell with vacuum): from 19 s (22 atoms, 40 k-points, 4 steps) to 60 s (22 atoms, 32 k-points, 5 steps) on 16 vCPUs, summing to 2.1 min.", "r²SCAN single point, 6 runs: from 11 s (11 atoms, 784 k-points) to 1.9 min (55 atoms, 28 k-points, cell with vacuum) on 16 vCPUs, summing to 6.0 min.", "Together these used 4.1 vCPU-hours.", "These runs were for 3 cuts of its faces together."]}}